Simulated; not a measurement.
{"formula": "MgHg2Cl6", "space_group": "P-1", "property": "effective masses", "method": {"name": "r²SCAN+rVV10 without spin–orbit coupling or phonons, as the bare bands' conductivity masses, averaged over each edge's carriers at 300 K", "program": "The DFT code and BoltzTraP2 26.3.1", "known_error": "In our tests against HSE06 with spin–orbit coupling, r²SCAN's mean masses were 8% off for the electrons of 12 semiconductors and 13% off for the holes of nine, which were mostly too light."}, "notes": ["A carrier's mass is the harmonic mean over directions.", "The distance to the next band is the least at one k-point, among the states within 0.1 eV of the edge.", "Spin–orbit coupling on its heavy atoms can change the masses markedly.", "The remaining notes are on the crystal's structure and ground state.", "The gap of a halide in r²SCAN+rVV10 is typically 25 to 35% too narrow, by our tests."], "structure": {"cell": {"a": 3.794, "b": 6.454, "c": 9.373, "alpha": 78.9, "beta": 84, "gamma": 86.33}, "sites": [["Mg", "1a", 0, 0, 0], ["Hg", "2i", 0.3537, 0.4263, 0.3198], ["Cl", "2i", 0.0399, 0.3744, 0.8488], ["Cl", "2i", 0.2539, 0.7555, 0.5075], ["Cl", "2i", 0.4467, 0.1001, 0.1491]], "relaxed_in": "r²SCAN+rVV10", "starting_structure": "a calculated one from the Alexandria database"}, "values": {"electron_mass_mₑ": 0.52, "electron_masses_by_direction_mₑ": {"at 31° from [1−11]": 0.4, "at 5° from [011]": 0.58, "at 35° from [11−1]": 0.62}, "electron_mass_within_layers_mₑ": 0.5, "electron_density_of_states_mass_mₑ": 0.51, "effective_density_of_conduction_states_at_300_K_per_cm3": 9.1e+18, "conduction_bottom_at": "Γ", "distance_to_the_next_conduction_band_eV": 0.55, "hole_mass_mₑ": 1.9, "hole_masses_by_direction_mₑ": {"at 18° from [1−10]": 0.91, "at 22° from [111]": 2.6, "at 12° from [11−1]": 7.4}, "hole_mass_within_layers_mₑ": 1.4, "hole_density_of_states_mass_mₑ": 3.3, "effective_density_of_valence_states_at_300_K_per_cm3": 1.5e+20, "valence_top_at": "Γ", "distance_to_the_next_valence_band_eV": 0.01}, "ground_state": {"method": "r²SCAN+rVV10", "program": "dft", "energy_above_hull_meV_per_atom": 35, "magnetic_order": "none"}, "run_times": {"this_property": ["r²SCAN+rVV10 single point with band energies, 5 runs (9 atoms, 48 k-points): from 8 s (bands at 134 k-points) to 14 s (bands at 320 k-points) on 16 vCPUs (Intel Xeon), summing to 53 s.", "BoltzTraP2, band interpolation and Boltzmann transport (9 atoms, 5 bands, 668 irreducible k-points): 10 s on 4 vCPUs (Intel Xeon).", "Together these used 15 vCPU-minutes."]}}